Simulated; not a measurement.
{"title": "On LaCl₃(10-10), one La atom takes 3 NH₂ in exchange for the surface's halide", "sort": "ligand exchange", "process": "A model of a step in thermal atomic layer etching. Materials and reagents are varied systematically, so this pair needn't be a known or workable etch.", "surface": "LaCl₃(10-10). The reacting atom is one of the top La atoms, chosen for its low coordination. It starts with 8 Cl as neighbours, of which no Cl is terminal.", "notation": "Each energy is that of its equation's right side less the left, so it's negative where energy is released. What isn't in square brackets is a gas.", "series": [{"series": "On LaCl₃(10-10), one La atom takes 3 of an anionic ligand in exchange for the surface's halide", "what_changes": "the ligand", "here": "NH₂"}, {"series": "On LaCl₃(10-10), one La atom takes one NH₂ after another", "what_changes": "their number", "here": 3}, {"series": "On chlorides, heavier halides and chlorinated surfaces, a metal atom takes as many NH₂ as its valence", "what_changes": "the surface", "here": "LaCl₃(10-10)"}], "method": {"slab": "The slab was cut from the crystal, at r²SCAN+rVV10's lattice, as a stoichiometric and nonpolar one whose ending the learned potential PET-MAD chose. Both its sides were relaxed in r²SCAN+rVV10 before its lowest atoms were held. For this record DFT relaxed all but the 24 held atoms of the slab's 96 (La₂₄Cl₇₂), in a periodic cell of 14.92 by 15.09 Å at 60° (1.96 nm²) that is 32.5 Å high.", "dft": "Plane-wave PAW DFT in our DFT code, with a cutoff of 570 eV (around which the plane waves fade out), the Γ point alone, Gaussian smearing of 0.02 eV and a dipole correction. Each gas is one molecule in a box, at the same cutoff. Structures were converged on r²SCAN+rVV10's own forces, to 0.03 eV/Å unless a doubt says otherwise, by our optimiser, in which a learned potential only chooses the next point. Each energy is then a single point with a search for lower electronic states, magnetic ones included. The values in HSE06-D3(BJ), rev-vdW-DF2, RPBE and ωB97M-V are such single points on r²SCAN+rVV10's structures, and not those methods' own minima or saddles. RPBE has no dispersion term, so can put a state that dispersion binds, as it does a large adsorbed molecule, far too high.", "search": "Each changed surface was searched with the potential PET-MAD-S 1.6, learned from r²SCAN without spin, with D3(BJ) added, in 432 to 480 relaxations from random starts, short hot dynamics, ligands placed anew and hops of anions. Only forms in which every ligand is whole and bonded to the reacting atom, and no other metal atom has moved by over 1.6 Å, were counted. Those counts include a deeper search, from new starts and with more moves of anions, for the surface with 2 NH₂ on its La atom and 2 Cl fewer, the surface with 3 NH₂ on its La atom and 3 Cl fewer and the surface without its La atom and 3 Cl. The vacancy was also searched without the limit on moves, which gained 0.1 eV at most. Molecules' shapes and spins were searched with the learned potential OrbMol-v2. DFT relaxed the lowest one or few of each, and its own lowest is given. A lower form may exist.", "crystal": "The bulk crystal is LaCl₃ in the space group P6_3/m, relaxed in r²SCAN+rVV10, with a 4×4×5 mesh of k-points."}, "known_errors": ["This sort missed our check against the temperatures at which chlorosilanes and TiCl₄ begin to etch fluoride powders, which tests only an order. Over 17 cases, the energy of an atom's whole removal from one flat face in r²SCAN+rVV10 put 28 of 38 like pairs (74%) in the measured order, where the mark was 75% and chance gives 50%. Those cases rest on seven slabs, and no other ligand or sort of surface was tested.", "A search with twice the effort and another seed led DFT to a form of one of the changed surfaces over 0.1 eV lower in 11 of 46 repeated cases (by up to 1.33 eV). Those repeats were made without any deeper search. On halides, slabs with 1.5 to 2.1 times the atoms changed 12 cases' energies by 0.076 eV on average (2.1% of their mean size), and by at most 0.22. VASP, on the same structures and where it found the same total moments, changed 26 cases' energies by 0.035 eV on average (1.3% of their mean size), and by at most 0.18. A finer k-mesh changed 24 cases' energies by 0.007 eV on average (0.2% of their mean size), and by at most 0.08.", "With two or more ligands on the atom, one search alone can miss a far lower form. ", "Molecules and crystals passed our check of the changes between like cases, against measured or tabulated enthalpies, which include the vibrations that these energies lack. r²SCAN+rVV10's mean errors, with their shares of the enthalpies' mean size, were 0.17 eV (5%) for 19 sublimations of halides, 0.10 eV (9%) for 13 gaseous dimers and adducts, 0.31 eV (33%) for 9 gas reactions that each exchange two to four F for Cl (half of it from InF₃ alone) and 0.33 eV (35%) for 4 reactions that form gaseous acetylacetonates. In the first two groups its values mostly lie above the enthalpies. On r²SCAN+rVV10's structures the four shares were 4, 8, 50 and 52% in HSE06-D3(BJ); 11, 10, 39 and 46% in rev-vdW-DF2; 43, 42, 41 and 53% in RPBE; 4, 5, 35 and 24% in ωB97M-V.", "Energies are electronic ones, extrapolated to no smearing, with no zero-point, thermal or entropy terms and no spin–orbit coupling. They hold for this slab and coverage, and the slab's size wasn't varied for this case.", "These are differences between minima. No barrier was calculated, nor any decomposition of the ligands, and each gas is the one written molecule, though some would condense or form larger ones."], "values": [{"quantity": "energy to take up the last ligand from its acid", "definition": "[the surface with 2 NH₂ on its La atom and 2 Cl fewer] + NH₃ → [the surface with 3 NH₂ on its La atom and 3 Cl fewer] + HCl", "eV": {"r²SCAN+rVV10": 1.79, "HSE06-D3(BJ)": 1.82, "rev-vdW-DF2": 1.71, "RPBE": 1.59, "ωB97M-V": 1.82}, "agreement": "The 4 methods with dispersion agree on the sign, and span 0.11 eV, or 6% of r²SCAN+rVV10's value. RPBE, without dispersion, has the same sign as r²SCAN+rVV10."}, {"quantity": "energy for the atom to leave with its ligands", "definition": "[the surface with 3 NH₂ on its La atom and 3 Cl fewer] → [the surface without its La atom and 3 Cl] + La(NH₂)₃", "eV": {"r²SCAN+rVV10": 5.19, "HSE06-D3(BJ)": 5.22, "rev-vdW-DF2": 4.67, "RPBE": 2.58, "ωB97M-V": 5.56}, "agreement": "The 4 methods with dispersion agree on the sign, and span 0.89 eV, or 17% of r²SCAN+rVV10's value. RPBE, without dispersion, has the same sign as r²SCAN+rVV10."}, {"quantity": "energy for the atom to leave as its plain halide", "definition": "[the starting surface] → [the surface without its La atom and 3 Cl] + LaCl₃", "eV": {"r²SCAN+rVV10": 4.93, "HSE06-D3(BJ)": 5.1, "rev-vdW-DF2": 4.51, "RPBE": 2.21, "ωB97M-V": 5.44}, "agreement": "The 4 methods with dispersion agree on the sign, and span 0.93 eV, or 19% of r²SCAN+rVV10's value. RPBE, without dispersion, has the same sign as r²SCAN+rVV10."}, {"quantity": "energy of the whole removal from this site", "definition": "[the starting surface] + 3 NH₃ → [the surface without its La atom and 3 Cl] + La(NH₂)₃ + 3 HCl", "eV": {"r²SCAN+rVV10": 9.56, "HSE06-D3(BJ)": 9.67, "rev-vdW-DF2": 8.84, "RPBE": 6.58, "ωB97M-V": 9.95}, "agreement": "The 4 methods with dispersion agree on the sign, and span 1.11 eV, or 12% of r²SCAN+rVV10's value. RPBE, without dispersion, has the same sign as r²SCAN+rVV10."}, {"quantity": "energy of the whole removal from the bulk crystal", "definition": "[one La atom's share of the bulk crystal] + 3 NH₃ → La(NH₂)₃ + 3 HCl", "eV": {"r²SCAN+rVV10": 8.12, "HSE06-D3(BJ)": 8.22, "rev-vdW-DF2": 7.52, "RPBE": 5.87, "ωB97M-V": 8.31}, "agreement": "The 4 methods with dispersion agree on the sign, and span 0.79 eV, or 10% of r²SCAN+rVV10's value. RPBE, without dispersion, has the same sign as r²SCAN+rVV10."}], "notes": ["In the search for the surface with 3 NH₂ on its La atom and 3 Cl fewer, DFT met a form 0.16 eV lower in which a ligand was no longer bonded to the reacting atom. That form was passed over, so the state may be metastable."], "states": {"about": "All of these are r²SCAN+rVV10's, unless a key names another method. An atom's number is its place in the cell, and a bonded neighbour is any atom within about 1.3 times the sum of the covalent radii. A slab's gap and edges are those of the whole thin slab at its k-points, surface states and underside included, so they aren't the material's own. Where a molecule has no bound empty level, its LUMO is a state of its box. The dipole is the whole cell's, and is positive where its positive end is on top. Numbers differ from state to state. Positions are those of the reacting atom, its ligands and their bonded neighbours, or of the atoms around a vacancy, with the vacuum along +z.", "each": [{"state": "the starting surface", "formula": "La₂₄Cl₇₂", "bonded_neighbours_Å": {"La22": "8 Cl at 2.87 to 3.00"}, "bonds_that_tie_it_to_the_surface_Å": {"La22": [2.87, 2.87, 2.89, 2.93, 2.95, 2.95, 3.0, 3.0]}, "bader_charges_e": {"La22": 2.14}, "gap_eV": {"r²SCAN+rVV10": 4.34, "HSE06-D3(BJ)": 5.71}, "band_edges_from_the_vacuum_eV": {"r²SCAN+rVV10": {"highest_filled": -8.01, "lowest_empty": -3.68}, "HSE06-D3(BJ)": {"highest_filled": -8.57, "lowest_empty": -2.87}}, "dipole_e_Å": -0.01, "positions_Å": "La22 11.19 1.09 16.20; Cl56 10.42 -1.09 14.37; Cl57 13.23 -1.09 16.48; Cl65 12.98 1.09 13.88; Cl75 10.42 3.28 14.37; Cl76 13.23 3.28 16.48; Cl77 8.31 1.09 15.90; Cl85 10.32 -1.09 17.85; Cl89 10.31 3.28 17.85"}, {"state": "the surface with 2 NH₂ on its La atom and 2 Cl fewer", "formula": "La₂₄N₂H₄Cl₇₀", "other_starts_relaxed_by_dft_lie_higher_by_eV": [0.33, 0.33, 0.34], "bonded_neighbours_Å": {"La22": "N98 2.58, N95 2.58, Cl77 2.90, Cl65 2.94, Cl75 2.99, Cl56 2.99, Cl57 3.04, Cl76 3.04"}, "bonds_that_tie_it_to_the_surface_Å": {"La22": [2.9, 2.94, 2.99, 2.99, 3.04, 3.04]}, "ligands'_bonds_to_metal_atoms_Å": ["NH₂: N95–La20 2.54, N95–La22 2.58", "NH₂: N98–La14 2.54, N98–La22 2.58"], "rise_from_its_starting_place_Å": -0.03, "bader_charges_e": {"La22": 2.14, "N95": -1.32, "N98": -1.32, "sum over the ligands": -1.28}, "gap_eV": {"r²SCAN+rVV10": 3.96, "HSE06-D3(BJ)": 5.43}, "dipole_e_Å": 0.56}, {"state": "the surface with 3 NH₂ on its La atom and 3 Cl fewer", "formula": "La₂₄N₃H₆Cl₆₉", "other_starts_relaxed_by_dft_lie_higher_by_eV": [0.0, 0.1], "bonded_neighbours_Å": {"La22": "N94 2.54, N100 2.60, N97 2.63, Cl83 2.95, Cl74 2.97, Cl64 3.01, Cl75 3.13, Cl56 3.15"}, "bonds_that_tie_it_to_the_surface_Å": {"La22": [2.95, 2.97, 3.01, 3.13, 3.15]}, "ligands'_bonds_to_metal_atoms_Å": ["NH₂: N94–La21 2.61, N94–La22 2.54", "NH₂: N97–La20 2.53, N97–La22 2.63", "NH₂: N100–La14 2.54, N100–La22 2.60"], "rise_from_its_starting_place_Å": -0.08, "bader_charges_e": {"La22": 2.15, "N94": -1.33, "N97": -1.32, "N100": -1.32, "sum over the ligands": -1.97}, "gap_eV": {"r²SCAN+rVV10": 3.87, "HSE06-D3(BJ)": 5.38}, "band_edges_from_the_vacuum_eV": {"r²SCAN+rVV10": {"highest_filled": -7.04, "lowest_empty": -3.16}, "HSE06-D3(BJ)": {"highest_filled": -7.67, "lowest_empty": -2.29}}, "dipole_e_Å": 0.61, "positions_Å": "La14 11.17 -3.13 16.20; La20 11.21 5.36 16.18; La21 7.57 3.21 14.10; La22 11.00 1.14 16.12; Cl56 13.22 -1.06 16.53; Cl64 13.02 1.09 13.90; Cl74 10.48 3.34 14.21; Cl75 13.26 3.26 16.51; Cl83 10.36 -1.06 14.26; N94 8.50 1.46 15.79; H95 7.83 0.80 16.21; H96 8.47 2.19 16.51; N97 10.49 3.32 17.49; H98 11.11 3.26 18.31; H99 9.56 3.45 17.89; N100 10.39 -1.04 17.42; H101 9.40 -1.11 17.66; H102 10.87 -1.00 18.32"}, {"state": "NH₃", "formula": "NH₃", "bonded_neighbours_Å": {"H1": "N2 1.01"}, "bader_charges_e": {"H1": 0.35, "N2": -1.05}}, {"state": "HCl", "formula": "HCl", "bonded_neighbours_Å": {"H1": "Cl2 1.28"}, "bader_charges_e": {"H1": 0.29, "Cl2": -0.29}}, {"state": "the surface without its La atom and 3 Cl", "formula": "La₂₃Cl₆₉", "other_starts_relaxed_by_dft_lie_higher_by_eV": [0.01, 0.19, 0.56], "bonded_neighbours_Å": {"Cl55": "La13 2.77, La14 2.88", "Cl73": "La21 2.77, La20 2.88", "Cl63": "La17 2.80, La16 2.80", "Cl85": "La20 2.76, La16 2.98", "Cl81": "La14 2.76, La17 2.98", "La14": "Cl81 2.76, Cl54 2.85, Cl55 2.88, Cl59 2.89, Cl82 2.90, Cl56 2.90, Cl76 2.94", "La20": "Cl85 2.76, Cl61 2.85, Cl73 2.88, Cl84 2.89, Cl68 2.89, Cl70 2.90, Cl69 2.93", "La16": "9 Cl at 2.80 to 3.09"}, "gap_eV": {"r²SCAN+rVV10": 4.16, "HSE06-D3(BJ)": 5.48}, "dipole_e_Å": 0.16, "positions_Å": "La14 18.58 9.74 15.98; La16 22.20 16.32 14.21; La20 18.58 18.67 15.98; Cl55 17.50 12.23 15.02; Cl63 20.38 14.20 14.05; Cl73 17.50 16.18 15.02; Cl81 20.50 11.62 16.61; Cl85 20.50 16.79 16.61"}, {"state": "La(NH₂)₃", "formula": "LaN₃H₆", "bonded_neighbours_Å": {"La1": "N5 2.28, N8 2.28, N2 2.28"}, "bader_charges_e": {"La1": 2.05, "N2": -1.35, "N5": -1.35, "N8": -1.35}, "homo_lumo_gap_eV": {"r²SCAN+rVV10": 3.85, "HSE06-D3(BJ)": 4.31}, "positions_Å": "La1 9.09 8.68 8.46; N2 10.83 9.12 7.05; H3 10.85 9.81 6.30; H4 11.74 8.67 7.03; N5 7.13 9.85 8.26; H6 6.29 9.73 8.82; H7 6.92 10.58 7.59; N8 9.29 7.06 10.05; H9 8.59 6.77 10.73; H10 10.10 6.47 10.23"}, {"state": "LaCl₃", "formula": "LaCl₃", "bonded_neighbours_Å": {"La1": "Cl3 2.58, Cl4 2.58, Cl2 2.58"}, "bader_charges_e": {"La1": 2.07, "Cl4": -0.69}}]}, "run_times": ["r²SCAN+rVV10 relaxation in our DFT code, with the learned potential PET-MAD choosing the steps, 17 runs (92 to 102 atoms): 38 to 370 s each on 16 vCPUs (AMD EPYC, Intel Xeon).", "r²SCAN+rVV10 single point in our DFT code, with a search for lower electronic states, 17 runs (92 to 102 atoms): 76 to 289 s each on 16 vCPUs (AMD EPYC, AMD EPYC 9755, Intel Xeon, Intel Xeon 6975P-C).", "search for low forms with the learned potential PET-MAD and D3(BJ), 9 runs (92 to 102 atoms): 737 to 2,098 s each on 16 vCPUs (AMD EPYC, Intel Xeon).", "search for low forms with the learned potential PET-MAD and D3(BJ) (96 atoms): 1,406 s on 32 vCPUs (AMD EPYC).", "rev-vdW-DF2 single point in our DFT code, with a search for lower electronic states, 5 runs (92 to 102 atoms): 58 to 161 s each on 16 vCPUs (AMD EPYC, AMD EPYC 9755).", "RPBE single point in our DFT code, with a search for lower electronic states, 5 runs (92 to 102 atoms): 40 to 135 s each on 16 vCPUs (AMD EPYC, AMD EPYC 9755, Intel Xeon).", "HSE06-D3(BJ) single point in our DFT code, with a search for lower electronic states, 3 runs (92 to 96 atoms): 18 to 22 s each on one H200.", "ωB97M-V single point in our DFT code, with a search for lower electronic states, 3 runs (96 to 102 atoms): 46 to 59 s each on one H100.", "HSE06-D3(BJ) single point in our DFT code, with a search for lower electronic states, 2 runs (100 to 102 atoms): 23 to 25 s each on one H100.", "search for a molecule's low forms with the learned potential OrbMol-v2, 4 runs (2 to 10 atoms): 9 to 32 s each on 8 vCPUs (AMD EPYC).", "r²SCAN+rVV10 relaxation of a molecule in our DFT code, with the learned potential OrbMol-v2 choosing the steps, 4 runs (2 to 10 atoms): 13 to 85 s each on 16 vCPUs (AMD EPYC, Intel Xeon).", "r²SCAN+rVV10 single point of a molecule in our DFT code, with a search for lower electronic states, 4 runs (2 to 10 atoms): 37 to 89 s each on 8 vCPUs (AMD EPYC, AMD EPYC 9755, Intel Xeon).", "rev-vdW-DF2 single point of a molecule in our DFT code, with a search for lower electronic states, 4 runs (2 to 10 atoms): 21 to 52 s each on 8 vCPUs (AMD EPYC, Intel Xeon).", "RPBE single point of a molecule in our DFT code, with a search for lower electronic states, 4 runs (2 to 10 atoms): 9 to 29 s each on 8 vCPUs (AMD EPYC, AMD EPYC 9755, Intel Xeon).", "HSE06-D3(BJ) single point of a molecule in our DFT code, with a search for lower electronic states, 3 runs (2 to 4 atoms): 17 to 54 s each on 8 vCPUs (AMD EPYC, Intel Xeon).", "ωB97M-V single point of a molecule in our DFT code, with a search for lower electronic states, 3 runs (2 to 4 atoms): 60 to 191 s each on 8 vCPUs (AMD EPYC, Intel Xeon).", "ωB97M-V single point in our DFT code, with a search for lower electronic states, 2 runs (92 atoms): 45 to 48 s each on one H200.", "HSE06-D3(BJ) single point of a molecule in our DFT code, with a search for lower electronic states (10 atoms): 11 s on one H100.", "ωB97M-V single point of a molecule in our DFT code, with a search for lower electronic states (10 atoms): 18 s on one H100.", "r²SCAN+rVV10 single point of the bulk crystal in our DFT code, with a search for lower electronic states (8 atoms): 7 s on 16 vCPUs (AMD EPYC).", "rev-vdW-DF2 single point of the bulk crystal in our DFT code, with a search for lower electronic states (8 atoms): 5 s on 16 vCPUs (AMD EPYC).", "RPBE single point of the bulk crystal in our DFT code, with a search for lower electronic states (8 atoms): 5 s on 16 vCPUs (AMD EPYC).", "HSE06-D3(BJ) single point of the bulk crystal in our DFT code, with a search for lower electronic states (8 atoms): 97 s on 16 vCPUs (AMD EPYC).", "ωB97M-V single point of the bulk crystal in our DFT code, with a search for lower electronic states (8 atoms): 18 s on one H200."]}